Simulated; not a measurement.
{"property": "hyperfine couplings of a paramagnetic defect, as ESR and ENDOR would see them", "host": "wurtzite GaN", "formula": "GaN", "defect": "an interstitial N", "symbol": "N_i", "charge": 0, "spin_S": "1/2", "method": "Every coupling is calculated by DFT, and not measured, in the plane-wave PAW program VASP 6.6.1 (a patched build), with the tensors as in Szász, Hornos, Marsman and Gali (Phys. Rev. B 88, 075202). Each is under its method's name: the screened hybrid HSE06; DD-PBE0, an unscreened hybrid with a share of 1/ε∞ = 0.184 of exact exchange (with ε∞ from r²SCAN in our DFT code); the meta-GGA r²SCAN; or the GGA PBEsol. With less exact exchange a trapped carrier tends to spread further. The cell has 156 sites, on r²SCAN's lattice from our DFT code, with one mean-value k-point, a cutoff of 405 eV and the PAW files Ga_d_GW and N. The starting structure and the spin came from an earlier search over sites, shapes and spins, in r²SCAN and HSE06 in our DFT code. HSE06 relaxed it at that spin, aiming at forces under 0.05 eV/Å. Each method was then made self-consistent at that one structure and spin, from HSE06's orbitals. To show the one k-point's error, which is probably smaller in the hybrids, PBEsol was also run on a 2×2×2 Monkhorst–Pack mesh. The contact term includes VASP's perturbative term for the core's polarisation at N, which VASP finds with a GGA's potential in every method. It leaves out the frozen core's polarisation at Ga. The calculation is scalar-relativistic, with no spin–orbit coupling, and so has no g shift and no orbital term. It has no vibrations either. Nuclear spins, moments and abundances are from EasySpin's table, after Stone (IAEA INDC(NDS)-0658 and 0650).", "lab_check": "For nuclei other than transition-metal guests' own, the method passed its check against 73 measured couplings of 45 centres: HSE06's median error in a coupling's size was 7%, with 65 within 30%. DD-PBE0's was 7%, r²SCAN's 10% and PBEsol's 19%. HSE06's median error in 16 measured quadrupole couplings' sizes was 8%, and 58 of 71 centres had the point group of their source's model. Signs weren't checked, and many of the measured values were read from abstracts or from others' tables. Another 8 measured centres have no finished calculation.", "known_error": "In tests in HSE06 on a few centres, the largest coupling of the atom with the most spin changed by up to 7% in a cell twice as large (5 centres, in SiC, AlN, Si₃N₄ and HfO₂), by up to 3% with a higher cutoff and finer grids (9 centres), and by under 1% when relaxed further (10). In the first two of those tests, weaker couplings changed by up to 11% and 6%. All of those were at the Γ point. For five more centres in smaller cells of InGaZnO₄, In₂O₃ and ZnO, three of them at a mean-value point, the higher cutoff and finer grids changed none by over 4%. In narrower gaps the spin reaches further, and the errors are larger: for Se⁺ in Si, in PBEsol, 512 sites on a mesh changed the nearest Si's coupling by about 20%, and a weaker one by over a factor of two. Each PAW file was tested on a few small radicals or free ions, against all-electron X2C in PySCF in the same functional, with the coupling's operator by our own code. Each isotope below has VASP's error in a for the worst test with s-like spin, and for the worst with pure p or d spin, whose a comes from polarisation alone, where there was such a test. Those errors are percentages of the all-electron HSE06 value, and a positive one lies on the side away from zero. With p or d spin, much of r²SCAN's and PBEsol's difference from HSE06 in a is this error in the core's treatment, so b and the atoms' spins compare the functionals more fairly. The field gradients weren't tested in that way. Quadrupole couplings of B, Zn, Ga, Ge and In may be somewhat off. Searching 61 defects again, with three times the random moves, found a lower state at 7 of their 183 stable charges (4%).", "definitions": "Couplings are for H = S·A·I, with the state's whole spin S, and include the sign of the isotope's magnetic moment. The isotropic part a is the contact term. The axial part b is half of the dipolar principal value of largest size, so an axial tensor has a + 2b along its axis and a − b across it. At g = 2, 28.0 MHz splits a line by 1 mT. Vzz is the electric field gradient's principal value of largest size, and η is |Vxx − Vyy|/|Vzz|. In the methods other than HSE06, b and Vzz are from the principal values whose axes lie nearest to HSE06's. An atom's spin is the net spin, in electrons, of all the space that is nearer to it than to any other atom, so a vacancy's is shared among its neighbours. The parts by angular momentum are those within its PAW sphere, which misses much of a diffuse orbital and can take in some of a neighbour's. Places are in Å from the defect's middle. They and the axes are in the Cartesian frame of the primitive cell below. A small v is a vacancy.", "structure_in_HSE06": {"in_words": "One N lies 0.75 Å from a 4-fold site of N, with 1 N at 1.34 Å and 2 Ga at 1.89 Å. Of the host's other atoms, these have drawn apart: Ga–N from 1.95 to 2.63 Å and Ga–N from 1.95 to 2.64 Å.", "atoms_as_element_x_y_z_spin": ["N -0.40 0.23 0.48 0.20", "N 0.40 -0.23 -0.48 0.62", "Ga -0.14 2.10 0.61 0.03", "Ga -1.89 -0.93 0.61 0.03", "Ga -0.07 0.05 2.88 0.00", "Ga 1.80 -1.04 0.48 0.00", "N -1.75 -0.93 2.53 0.02", "N -0.07 1.98 2.53 0.02"]}, "spin_on_all_atoms_by_element": {"HSE06": {"Ga": 0.07, "N": 0.93}, "DD-PBE0": {"Ga": 0.08, "N": 0.92}, "r²SCAN": {"Ga": 0.07, "N": 0.93}, "PBEsol": {"Ga": 0.1, "N": 0.9}, "PBEsol on the mesh": {"Ga": 0.1, "N": 0.91}}, "isotopes": {"¹⁴N": {"I": "1", "γ/2π_MHz/T": 3.078, "Q_barn": 0.02044, "natural_abundance_percent": 99.632, "tests_on_radicals": {"with s-like spin": {"all_electron_a_in_HSE06_MHz": 127, "VASP's_error_percent": {"HSE06": 2, "r²SCAN": 13, "PBEsol": 5}}, "with pure p spin": {"all_electron_a_in_HSE06_MHz": 26.2, "VASP's_error_percent": {"HSE06": 6, "r²SCAN": 67, "PBEsol": 22}}, "VASP's_error_in_b_in_HSE06_percent": 3}}, "⁶⁹Ga": {"I": "3/2", "γ/2π_MHz/T": 10.248, "Q_barn": 0.171, "natural_abundance_percent": 60.108, "tests_on_radicals": {"with s-like spin": {"all_electron_a_in_HSE06_MHz": 1783, "VASP's_error_percent": {"HSE06": -1, "r²SCAN": -3, "PBEsol": 0}}, "with pure p spin": {"all_electron_a_in_HSE06_MHz": -310, "VASP's_error_percent": {"HSE06": 22, "r²SCAN": 31, "PBEsol": 5}}, "VASP's_error_in_b_in_HSE06_percent": -2}}}, "about_the_shells": "No symmetry was imposed on the runs. The approximate point group has those of the crystal's operations that keep the nearby atoms within 0.07 Å (0.2 Å in a flexible network, if its bonds match), and the main spins and their couplings within 15%, in HSE06 or on a mesh if one was run. Spins and tensors are averaged over it, since the supercell and its k-point often have less symmetry than the defect. Where they split like nuclei by more than that, the group found is too low. A shell is the nuclei of one element that lie about as far from the defect's middle and whose principal values match within about 5% of the largest, by symmetry or by chance. Its values are their mean, and its place, neighbours and axis are those of one of them. Only the defect's own atoms, those with the most spin and the most strongly coupled are given, and none that lies nearly as close to the defect's image in the next cell. The values are for one frozen structure, whose spin can be gathered on fewer atoms than ESR finds. A real centre that hops or tunnels between like distortions shows their average, and one on another of the host's sites may differ.", "approximate_point_group": "Cs", "shells": [{"nucleus": "¹⁴N", "count": 1, "role": "the defect's own and the one with the most spin in HSE06", "place_Å": "0.40 -0.23 -0.48", "neighbours": "1 N at 1.34 Å and 2 Ga at 1.88 to 1.90 Å", "spin_on_each_atom": {"HSE06": 0.623, "DD-PBE0": 0.608, "r²SCAN": 0.609, "PBEsol": 0.552, "PBEsol on the mesh": 0.552}, "spin_in_its_sphere_in_HSE06": {"s": 0.017, "p": 0.414}, "isotropic_a_MHz": {"HSE06": 26.2, "DD-PBE0": 23.0, "r²SCAN": 43.4, "PBEsol": 15.3, "PBEsol on the mesh": 15.3}, "core's_part_of_a_in_HSE06_MHz": -32.3, "axial_b_MHz": {"HSE06": 32.3, "DD-PBE0": 31.6, "r²SCAN": 32.2, "PBEsol": 28.0, "PBEsol on the mesh": 28.0}, "principal_values_in_HSE06_MHz": [90.7, -6.76, -5.37], "axis_of_b_in_HSE06": "0.50 0.87 0.00", "quadrupole_coupling_eQVzz/h_MHz": {"HSE06": -3.11, "DD-PBE0": -3.02, "r²SCAN": -3.04, "PBEsol": -2.61, "PBEsol on the mesh": -2.6}, "η_in_HSE06": 0.2}, {"nucleus": "¹⁴N", "count": 1, "role": "the defect's own", "place_Å": "-0.40 0.23 0.48", "from_the_nearest_atom_with_the_most_spin_Å": 1.34, "neighbours": "1 N at 1.34 Å and 2 Ga at 1.89 Å", "spin_on_each_atom": {"HSE06": 0.199, "DD-PBE0": 0.201, "r²SCAN": 0.197, "PBEsol": 0.203, "PBEsol on the mesh": 0.203}, "spin_in_its_sphere_in_HSE06": {"s": 0.003, "p": 0.137}, "isotropic_a_MHz": {"HSE06": 2.81, "DD-PBE0": 2.44, "r²SCAN": 11.3, "PBEsol": 2.46, "PBEsol on the mesh": 2.43}, "core's_part_of_a_in_HSE06_MHz": -11.0, "axial_b_MHz": {"HSE06": 12.0, "DD-PBE0": 12.0, "r²SCAN": 11.9, "PBEsol": 11.5, "PBEsol on the mesh": 11.5}, "principal_values_in_HSE06_MHz": [26.7, -9.31, -8.97], "axis_of_b_in_HSE06": "0.50 0.87 0.00", "quadrupole_coupling_eQVzz/h_MHz": {"HSE06": -5.24, "DD-PBE0": -5.21, "r²SCAN": -5.17, "PBEsol": -4.93, "PBEsol on the mesh": -4.92}, "η_in_HSE06": 0.33}, {"nucleus": "⁶⁹Ga", "count": 2, "place_Å": "-0.14 2.10 0.61", "from_the_nearest_atom_with_the_most_spin_Å": 2.63, "neighbours": "4 N at 1.89 to 1.94 Å", "spin_on_each_atom": {"HSE06": 0.031, "DD-PBE0": 0.032, "r²SCAN": 0.032, "PBEsol": 0.034, "PBEsol on the mesh": 0.034}, "spin_in_its_sphere_in_HSE06": {"s": 0.011, "p": 0.029, "d": 0.009}, "isotropic_a_MHz": {"HSE06": 200, "DD-PBE0": 200, "r²SCAN": 211, "PBEsol": 206, "PBEsol on the mesh": 204}, "axial_b_MHz": {"HSE06": 21.9, "DD-PBE0": 22.2, "r²SCAN": 21.9, "PBEsol": 23.0, "PBEsol on the mesh": 23.0}, "principal_values_in_HSE06_MHz": [243, 178, 177], "axis_of_b_in_HSE06": "0.07 0.98 0.17", "quadrupole_coupling_eQVzz/h_MHz": {"HSE06": 24.0, "DD-PBE0": 24.1, "r²SCAN": 23.8, "PBEsol": 24.6, "PBEsol on the mesh": 24.5}, "η_in_HSE06": 0.35}, {"nucleus": "⁶⁹Ga", "count": 1, "place_Å": "0.00 0.00 -2.32", "from_the_nearest_atom_with_the_most_spin_Å": 1.9, "neighbours": "4 N at 1.90 to 1.93 Å", "spin_on_each_atom": {"HSE06": 0.004, "DD-PBE0": 0.005, "r²SCAN": 0.003, "PBEsol": 0.008, "PBEsol on the mesh": 0.008}, "spin_in_its_sphere_in_HSE06": {"s": -0.004, "p": -0.008, "d": 0.009}, "isotropic_a_MHz": {"HSE06": -75.0, "DD-PBE0": -70.7, "r²SCAN": -80.9, "PBEsol": -63.2, "PBEsol on the mesh": -63.5}, "axial_b_MHz": {"HSE06": -3.26, "DD-PBE0": -3.21, "r²SCAN": -3.52, "PBEsol": -3.43, "PBEsol on the mesh": -3.44}, "principal_values_in_HSE06_MHz": [-81.5, -74.4, -69.0], "quadrupole_coupling_eQVzz/h_MHz": {"HSE06": 13.8, "DD-PBE0": 13.6, "r²SCAN": 13.2, "PBEsol": 12.8, "PBEsol on the mesh": 12.7}, "η_in_HSE06": 0.88}, {"nucleus": "⁶⁹Ga", "count": 1, "place_Å": "1.80 -1.04 0.48", "from_the_nearest_atom_with_the_most_spin_Å": 1.88, "neighbours": "4 N at 1.88 to 1.94 Å", "spin_on_each_atom": {"HSE06": -0.004, "DD-PBE0": -0.003, "r²SCAN": -0.005, "PBEsol": -0.001, "PBEsol on the mesh": -0.001}, "spin_in_its_sphere_in_HSE06": {"s": -0.004, "p": -0.009, "d": 0.005}, "isotropic_a_MHz": {"HSE06": -76.8, "DD-PBE0": -72.2, "r²SCAN": -79.6, "PBEsol": -63.8, "PBEsol on the mesh": -64.0}, "axial_b_MHz": {"HSE06": -1.87, "DD-PBE0": -1.71, "r²SCAN": -2.22, "PBEsol": -1.56, "PBEsol on the mesh": -1.54}, "principal_values_in_HSE06_MHz": [-80.5, -75.9, -73.9], "axis_of_b_in_HSE06": "0.61 -0.35 0.71", "quadrupole_coupling_eQVzz/h_MHz": {"HSE06": 20.8, "DD-PBE0": 20.7, "r²SCAN": 20.9, "PBEsol": 20.2, "PBEsol on the mesh": 20.2}, "η_in_HSE06": 0.01}, {"nucleus": "⁶⁹Ga", "count": 1, "place_Å": "-0.07 0.05 2.88", "from_the_nearest_atom_with_the_most_spin_Å": 3.41, "neighbours": "4 N at 1.97 to 2.07 Å", "spin_on_each_atom": {"HSE06": -0.003, "DD-PBE0": -0.002, "r²SCAN": -0.003, "PBEsol": -0.002, "PBEsol on the mesh": -0.002}, "spin_in_its_sphere_in_HSE06": {"s": -0.001, "p": -0.001}, "isotropic_a_MHz": {"HSE06": -13.4, "DD-PBE0": -13.8, "r²SCAN": -16.1, "PBEsol": -17.9, "PBEsol on the mesh": -17.4}, "axial_b_MHz": {"HSE06": 0.03, "DD-PBE0": 0.06, "r²SCAN": 0.08, "PBEsol": 0.23, "PBEsol on the mesh": 0.23}, "principal_values_in_HSE06_MHz": [-13.4, -13.4, -13.3], "quadrupole_coupling_eQVzz/h_MHz": {"HSE06": 17.2, "DD-PBE0": 16.8, "r²SCAN": 16.5, "PBEsol": 15.2, "PBEsol on the mesh": 15.2}, "η_in_HSE06": 0.18}, {"nucleus": "⁶⁹Ga", "count": 2, "place_Å": "4.81 -0.90 0.49", "from_the_nearest_atom_with_the_most_spin_Å": 4.56, "neighbours": "4 N at 1.92 to 1.95 Å", "spin_on_each_atom": {"HSE06": 0.002, "DD-PBE0": 0.002, "r²SCAN": 0.002, "PBEsol": 0.002, "PBEsol on the mesh": 0.002}, "spin_in_its_sphere_in_HSE06": {"p": 0.001}, "isotropic_a_MHz": {"HSE06": 8.04, "DD-PBE0": 8.85, "r²SCAN": 10.3, "PBEsol": 12.6, "PBEsol on the mesh": 12.1}, "axial_b_MHz": {"HSE06": 1.07, "DD-PBE0": 1.13, "r²SCAN": 1.26, "PBEsol": 1.38, "PBEsol on the mesh": 1.38}, "principal_values_in_HSE06_MHz": [10.2, 6.99, 6.95], "axis_of_b_in_HSE06": "0.80 -0.49 0.36", "quadrupole_coupling_eQVzz/h_MHz": {"HSE06": 5.17, "DD-PBE0": 5.17, "r²SCAN": 5.15, "PBEsol": 5.13, "PBEsol on the mesh": 5.14}, "η_in_HSE06": 0.67}, {"nucleus": "¹⁴N", "count": 2, "place_Å": "-0.07 1.98 2.53", "from_the_nearest_atom_with_the_most_spin_Å": 3.77, "neighbours": "4 Ga at 1.92 to 1.97 Å", "spin_on_each_atom": {"HSE06": 0.023, "DD-PBE0": 0.024, "r²SCAN": 0.026, "PBEsol": 0.03, "PBEsol on the mesh": 0.03}, "spin_in_its_sphere_in_HSE06": {"s": 0.002, "p": 0.016}, "isotropic_a_MHz": {"HSE06": 5.11, "DD-PBE0": 5.11, "r²SCAN": 5.86, "PBEsol": 5.15, "PBEsol on the mesh": 5.15}, "core's_part_of_a_in_HSE06_MHz": -1.14, "axial_b_MHz": {"HSE06": 1.3, "DD-PBE0": 1.37, "r²SCAN": 1.46, "PBEsol": 1.64, "PBEsol on the mesh": 1.63}, "principal_values_in_HSE06_MHz": [7.71, 3.81, 3.81], "axis_of_b_in_HSE06": "0.03 0.43 0.90", "quadrupole_coupling_eQVzz/h_MHz": {"HSE06": -0.71, "DD-PBE0": -0.69, "r²SCAN": -0.69, "PBEsol": -0.6, "PBEsol on the mesh": -0.59}, "η_in_HSE06": 0.3}], "agreement_between_methods": {"about": "Each is against HSE06. The overlap is 1 − Σ|s − s′|/Σ(|s| + |s′|) over all atoms, and is 1 where their spins are the same. The counts and the mean are over the shells above that have a principal value of 5 MHz or more in HSE06, and the mean is of the changes' sizes, in the principal value whose axis lies nearest to that of HSE06's largest.", "DD-PBE0": {"overlap_of_the_atoms'_spins": 0.99, "shells_with_the_same_sign_of_a": "8 of 8", "same_strongest_shell": true, "mean_change_in_the_largest_principal_value_percent": 4}, "r²SCAN": {"overlap_of_the_atoms'_spins": 0.98, "shells_with_the_same_sign_of_a": "8 of 8", "same_strongest_shell": true, "mean_change_in_the_largest_principal_value_percent": 16}, "PBEsol": {"overlap_of_the_atoms'_spins": 0.93, "shells_with_the_same_sign_of_a": "8 of 8", "same_strongest_shell": true, "mean_change_in_the_largest_principal_value_percent": 19}}, "host_crystal": {"space_group": "P6_3mc", "primitive_cell_Å": ["3.1839 0.0000 0.0000", "-1.5920 2.7574 0.0000", "0.0000 0.0000 5.1846"], "supercell_matrix": [[3, -1, 1], [-2, -3, 2], [1, -2, -2]], "nearest_image_Å": 12.6}, "run_times": ["a rough start in PBEsol or PBEsol+U, an HSE06 relaxation, and the couplings in HSE06 and then in the three other methods, and in PBEsol on a mesh, in VASP (157 atoms): 11,654 s on 32 vCPUs (AMD EPYC)."]}